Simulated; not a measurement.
{"formula": "BaSnSi3O9", "space_group": "P-6c2", "property": "point defect", "of": {"defect": "P on Si's site"}, "method": {"name": "r²SCAN supercell at one k-point, searched from several starting structures in PBEsol, corrected for its size, and set against HSE06's band edges", "program": "VASP 6.6.1, with our DFT code for the band edges and the permittivity, and pydefect 0.10.1 for the correction", "known_error": "Twenty donors' levels were 0.15 eV from measured ones on average, but the seven deeper than 0.1 eV were 0.4 off and the worst 1.4; formation energies were 0.5 eV off for Schottky and Frenkel pairs, nearly all in halides, and a like calculation of neutral oxygen vacancies was 0.8 eV off."}, "notes": ["Charges from +1 to −1 were calculated, in a supercell of 84 atoms whose images lie 9.9 Å apart. There, at one mean-value k-point, away from Γ, VASP relaxed eleven defect structures with PBEsol, and then, with r²SCAN, the best at each charge that the defect held. A relaxation stops, often at its first step in the second functional, once it is predicted to gain under 4 meV more in the first or 8 meV in the second, and that gain is counted. One that runs out of steps may have up to 50 meV left. The size correction (after Kumagai and Oba) uses a static permittivity of 7.2 to 8.1 by axis.", "The remaining notes are on the crystal's structure and ground state.", "The gap in r²SCAN is typically 20 to 30% too narrow, by our tests."], "caution": "Some of these results are doubtful; see the notes after them.", "values": {"host_band_gap_eV": 5.8, "stable_charges": null, "transition_levels": [{"charges": "+1/0", "above_valence_band_eV": null, "below_conduction_band_eV": null}, {"charges": "0/-1", "above_valence_band_eV": null, "below_conduction_band_eV": null}], "formation_energy_with_fermi_level_at_valence_band_top_eV": {"+1": -2.79, "0": null, "-1": 7.28}, "formation_energy_with_fermi_level_in_mid_gap_eV": 0.11, "growth_for_these_energies": {"favours_the_defect": "most", "chemical_potentials_from_elements_at_0_K_eV": {"P": -1.98, "Si": -3.46}, "in_equilibrium_with": ["elemental Sn", "solid SiO₂ from the Materials Project", "solid SnO₂ from the Materials Project", "solid Ba₃(PO₄)₂ from the Materials Project"]}, "unpaired_electrons": {"+1": 0, "0": 1, "-1": 0}}, "structure": {"cell": {"a": 6.753, "c": 9.888}, "sites": [["Ba", "2a", 0, 0, 0], ["Sn", "2c", "1/3", "2/3", 0], ["Si", "6k", 0.4479, 0.0503, 0.25], ["O", "6k", 0.4173, 0.2774, 0.25], ["O", "12l", 0.0873, 0.41, 0.1144]], "relaxed_in": "r²SCAN", "starting_structure": "a measured one from the Crystallography Open Database"}, "ground_state": {"method": "r²SCAN", "program": "our DFT code", "energy_above_hull_meV_per_atom": 0, "magnetic_order": "none"}, "notes_on_the_results": {"notes": ["Aligned by the mean electrostatic potential, HSE06's valence-band top lies 0.86 eV below r²SCAN's, and its conduction-band bottom 0.29 eV above r²SCAN's, whose gap is 4.65 eV with the supercell's settings. These values leave out spin–orbit coupling, which hardly changes the ground state's gap. Unless it is said below, a deep level stays put while those edges move, so its depth changes by that edge's shift.", "The charges' crossing (+1/−1) lies 5.03 eV above the valence-band top.", "At a charge of +1, it has 4 O at 1.52 to 1.57 Å, where Si had 4 O at 1.61 to 1.65 Å. At a charge of −1, it has 4 O at 1.48 to 1.57 Å, where Si had 4 O at 1.61 to 1.65 Å, and lies 0.3 Å off the site, and one O atom has moved 0.9 Å off its site. At a charge of 0 the defect has the localised electron. 47% of its orbital is on one Sn, with 41% in all on five O nearby. The Sn's 6 bonds to O, of 2.02 to 2.15 Å, lengthen by between 0.06 and 0.35 Å.", "The following capture's numbers are only for information, and aren't settled, since the energy of one of its two charges isn't. At a charge of 0 the defect can capture a hole from the valence-band top, which frees 4.55 eV. The atoms then move, by 3.9 amu^½ Å in mass-weighted distance, and give 1.91 eV to phonons, so the emission peaks at 2.64 eV. Of that relaxation, 0.38 eV is the correction for the cell's size, mostly for the ions' polarisation beyond it. The motion and its forces are only those within the cell. By the forces that set off that motion, the phonons' mean energy is 67 meV, and so the Huang–Rhys factor is 28. That makes the band 0.84 eV wide at half its height in the cold, and 0.91 eV at 300 K. The two states' parabolas cross 0.92 eV up, which is the classical barrier to capture without light. Any error in HSE06's gap passes into these energies.", "At a charge of 0 the electron is loosely trapped. In our tests such ones came out up to 1.1 eV deeper than in HSE06, so that charge's energy and levels aren't settled.", "These numbers aren't settled, and are only for information. The charges that came out stable are +1, 0 and −1. With the Fermi level at the valence-band top, the formation energy came out at 1.76 eV at a charge of 0. A localised carrier's energy is from an orbital of the distorted cell without it, and moves with its band edge from r²SCAN to HSE06. Counted from the valence-band top, the runs put the level (+1/0) at 4.55 eV and the level (0/−1) at 5.52 eV.", "O₂ is taken as no richer than at 1000 K and 1 bar, and all else is at 0 K. With the Fermi level less than 2.79 eV above the valence-band top its energy is below zero, so it would form until it had pushed the Fermi level back.", "Only the nearest neighbours are listed, so longer bonds may be left out. HSE06 often makes so wide a gap too narrow, by a few tenths of an eV or, in the widest, by over 2 eV, so levels may lie further from one edge or both than is given, and one just inside the true gap may be missed. The edges' error also passes into the formation energies of charged states, and of those with a shallow or localised carrier."]}, "run_times": {"this_property": ["Our DFT code, r²SCAN single point (28 atoms, 48 k-points): 6 s on 16 vCPUs (AMD EPYC).", "Our DFT code, HSE06 single point with band energies (28 atoms, 18 k-points, bands at 1 k-point): 85 s on 16 vCPUs (AMD EPYC).", "Our DFT code, r²SCAN single point with band energies (28 atoms, 75 k-points, bands at 4 k-points): 21 s on 4 vCPUs (AMD EPYC).", "Our DFT code, r²SCAN DFPT Γ-point phonons, permittivity and Born charges with their ground state (28 atoms, 48 k-points, further k-points of its own for the field's response): 3.0 min on 4 vCPUs (AMD EPYC 9R45).", "pydefect, finite-size charge corrections, 14 runs: 2 to 4 s each on 4 vCPUs (AMD EPYC), summing to 43 s.", "Its runs, timed or not, include those on the perfect crystal, and any on an element, but not those behind its hull of competing phases."]}}